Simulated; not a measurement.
{"title": "A matched pair for the selective deposition of Ru: Ru(tmm)(CO)₃, with aniline as the inhibitor, on Ru(0001) and on chlorinated Si₃N₄", "precursor": "Ru(tmm)(CO)₃ [tricarbonyl(trimethylenemethane)ruthenium]", "inhibitor": "aniline", "co-reactant": "H₂ [hydrogen]", "series": ["Selective deposition: Ru(tmm)(CO)₃ [tricarbonyl(trimethylenemethane)ruthenium], after aniline, on two surfaces. The first is bare Ru(0001), and the second is each member in turn"], "method": "Plane-wave PAW DFT, on periodic slabs. Learned potentials quenched any glass and proposed the poses and paths, and r²SCAN+rVV10 refined the lowest, so it gives the structures, bond lengths and charges. The other functionals' energies are single points on those structures, with hybrids only where the slab has a gap. A lower pose or path may exist, and only a few sorts of first reaction were searched. On a layer those were up to three sorts at what is left of the surface, and one attack on the inhibitor.", "known_errors": "Such calculations failed our test of whether they predict a measured selectivity. A kinetic rule, which we fixed beforehand, turned their energies into a call of growth on one surface, on the other, or with no selectivity. It was right for 22 of 50 published cases (44%), where always saying “no selectivity” is right for 25. Of the 25 selective cases it got 6 and had 3 backwards, and it called 9 of the other 25 selective. Where all the functionals agreed it was right for 19 of 38. On 24 further cases it got 11, as does that same guess. This tests the slabs, the energies and that rule together, and says nothing of any one energy's accuracy. The simpler comparisons of rates that are given here weren't tested themselves, and neither they nor the methods' agreement should be read as a forecast of whether or where a film grows. Each surface is one small, ideal patch, which is taken to stay as it is. A rate is that of the most reactive site that was found, however scarce, so a face with few such sites can seem as reactive as one with many. Steps, grain boundaries, dirt, later reactions, the precursor's decomposition in the gas and the growth of nuclei are left out, so a ratio of first steps' rates isn't a film's selectivity. This method's transition states missed our check against measurements: r²SCAN+rVV10 put 18 of 19, mostly of small molecules on silicon and metals, lower against the gas than experiments do, and was off by 0.38 eV on average (76% of their mean size, or 3.7 decades in a rate at 250 °C), and rev-vdW-DF2 by 0.30 eV (59%). A second check judged r²SCAN+rVV10's mean errors by pass marks that we fixed beforehand. Its measurements are mostly of small molecules, and its desorptions mostly of weakly bound ones, near 200 K. The 55 free-energy barriers to desorption from metals were 22% off, mostly too high, which passes, but is no better than guessing one value for all (rev-vdW-DF2 was 30% off, mostly too low, and misses). Without Au and Ag r²SCAN+rVV10's error is 32%, which would miss. The 31 on bare oxides and graphite were 18% off, which passes (rev-vdW-DF2 was 29% off, and misses). The 20 prefactors of desorption were 1.5 decades off, mostly too high, which only just passes, but is no better than guessing one value for all. The 16 free-energy barriers to a first reaction on metals were 26% off, mostly too low, which misses (rev-vdW-DF2 was 26% off, mostly too low, and misses). The 14 free-energy barriers to a layer's decomposition on metals were 51% off, mostly too high, which misses, and is no better than guessing one value for all (rev-vdW-DF2 was 50% off, and misses). The worst was four times too high, in a perfect layer that left its fragments no free site, and 3 more layers gave no value. The 10 chances that a precursor reacts at a collision were 4.2 decades off, too high in 8, which misses, and is no better than guessing one value for all (rev-vdW-DF2 was 4.0 decades off, too high in 8, and misses). About half of those references are our estimates from the dose that saturates a face, whereas the calculation is for its best site. The 12 chances that H₂ or CH₄ reacts at a collision with a metal were 1.6 decades off, too high in 12, which passes (rev-vdW-DF2 was 1.0 decades off, too high in 10, and passes). The 43 full layers' densities were 27% off, which misses. On metals the outcome was right for 42 of 43 molecules that react on heating, and 18 of 27 that leave whole, which misses. Another 5 of its slowest cases hadn't ended. No rate was checked for a precursor of Mo, Ru or Hf, on a native oxide, or for any precursor on a layer.", "definitions": "Energies are electronic ones, in eV, with no zero-point term. A binding energy, a top and a reaction energy count from the surface and the molecule apart, and are negative where they lie lower. A reaction's top is its highest saddle, or what stands in for one, and its products may lie higher still. Its barrier is that top above the whole molecule's bound state, as it's given. No barrier was searched between that state and the gas or a path's start, so the desorption barrier is taken as the binding's size. A reaction's values are those of the site where its path was followed, and its product may lie lower at another. A table of the fastest reaction's rates takes each method's own fastest at each temperature. But on a layer each reaction's way in from the gas was followed too, and gives the top where it's the harder step. A layer's loss counts from the intact layer, with any co-reactant apart. It's that of one of the better-held molecules, so a weaker one may go sooner, and the last ones later. A method that has no value for it is given r²SCAN+rVV10's in the fates. Those and the uptakes are a freshly dosed layer's, before any co-reactant. A star marks what is bound to the surface, and ·H a molecule or ligand that has taken up a hydrogen.", "rates": {"about": "Rates are by transition-state theory, from each named method's energies on r²SCAN+rVV10's structures, with a value for each temperature. The spread is the range of the methods' logarithms. rev-vdW-DF2 and optB88-vdW are close kin, so their agreement shows little. Gases are ideal, with their translation, rigid rotation, symmetry number and spin. Calculated vibrations are r²SCAN+rVV10's harmonic ones, of the whole molecule and of the surface's light atoms that it engages. A small imaginary one counts as real, and any under 50 cm⁻¹ is raised to that. Estimated vibrations come from a rule of ours, which turns a gas's rigid motions into soft vibrations and is fitted to calculated ones, so their prefactors are only typical ones. On 919 calculated states, most of them outside that fit, it misses the free energy's thermal part by 12% on average (about 13-fold in a rate at 280 °C), and by far more with bulky ligands, so it's shifted to match a like calculated state where there is one. For a bulky precursor that is bonded or reacting on an insulator's layer, that shift instead comes from fits of ours to how tightly its structure is held, made on about 4,000 calculated states. With each face left out in turn, they miss those states' thermal part by 5% on average (about threefold in a rate at 250 °C). They're less sure in the most crowded states, and at a top that is no saddle. On a conductor's layer the same fits are used, and are less sure, since they were made on insulators. They're corrected there by half of their mean miss on the clean face, for that precursor or else for others. Every site is taken to cover 0.2 nm², to match the calculated one, to ignore its neighbours and to trap each molecule that strikes it while it's empty. Desorption follows from that by detailed balance. “At once” marks a constant over kT/h, about 10¹³ s⁻¹, where this theory fails and no spread is given. A reaction's rate is how fast an unreacted site is converted for good, if that were its only reaction. A product can fall back until its by-product leaves, or until a further step uses it up, which is assumed to take a second. Only the time that a site spends unreacted is counted, so a rate can exceed that step's. A layer's group that leaves as a molecule counts as lost only once it's in the gas. An H atom that splits off an arriving molecule on a metal is assumed not to return. The rate includes the wait for a molecule, so it can't exceed the collisions, and methods that all reach that limit may still differ on the barrier. Tunnelling, other conformers and a weakly bound molecule's free gliding are left out, so the spread isn't the whole error. These are single steps on an ideal face, and not rates of growth.", "celsius": [150, 250, 350], "pressures_Pa": {"precursor": 10, "inhibitor": 100, "co-reactant": 100}}, "surfaces": {"Ru(0001)": {"is": "bare Ru(0001)", "work_function_eV": {"r²SCAN+rVV10": 5.15}}, "chlorinated Si₃N₄": {"is": "β-Si₃N₄(0001) with 6.0 Cl and 6.0 NH per nm²", "note": "The crystal's own narrow channels run straight through the slab, to its held back. Its lowest empty level lies at its back.", "slab's_band_edges_from_the_vacuum_eV": {"r²SCAN+rVV10": {"highest_filled": -6.46, "lowest_empty": -1.82}, "HSE06-D3(BJ)": {"highest_filled": -7.08, "lowest_empty": -2.04}}}}, "precursor_on_the_clean_surfaces": {"Ru(0001)": {"cell": "1.01 nm², 64 atoms before the gas, 3×3 k-points and 540 eV", "doubts": ["Some of these results are doubtful; see the notes after them."], "whole_molecule": {"held_by": "10 bonds between its C and the face's Ru, 3 bonds between its Ru and the face's Ru and 1 bond between its O and the face's Ru", "shortest_distances_Å": {"its C to the face's Ru": 2.0, "its Ru to the face's Ru": 2.66, "its O to the face's Ru": 2.19}, "its_most_stretched_bond": "Ru–C, by 61%", "bader_charge_of_the_bound_molecule_e": -1.39, "binding_energy_eV": {"r²SCAN+rVV10": -4.17, "rev-vdW-DF2": -3.54, "optB88-vdW": -3.2, "spread": "0.97 eV (23%)"}, "vibrations": "calculated", "desorption": {"log10_prefactor_per_second_at_250_C": 18.9, "log10_rate_constant_per_second": {"r²SCAN+rVV10": [-32.3, -22.5, -15.8], "rev-vdW-DF2": [-24.7, -16.3, -10.7], "optB88-vdW": [-20.7, -13.1, -8.0], "spread": [11.6, 9.4, 7.8]}}}, "fastest_reaction_by_r²SCAN+rVV10_at_250_C": {"equation": "Ru(tmm)(CO)₃ → C₇H₅O₃Ru* + H*, by C–H scission", "doubts": ["Its top is the highest structure on the lowest way through all that DFT's search calculated, and may be no true saddle.", "Some of these results are doubtful; see the notes after them."], "sort": "scission of one of its C–H bonds", "lengths_at_its_top_Å": {"C–H, parting": 1.57}, "bader_charge_of_the_gas's_atoms_at_its_end_e": -1.74, "barrier_eV": {"r²SCAN+rVV10": 0.26, "rev-vdW-DF2": 0.26, "optB88-vdW": 0.31, "spread": "0.05 eV (19%)"}, "top_eV": {"r²SCAN+rVV10": -3.91, "rev-vdW-DF2": -3.27, "optB88-vdW": -2.89, "spread": "1.02 eV (26%)"}, "reaction_energy_eV": {"r²SCAN+rVV10": -4.55, "rev-vdW-DF2": -3.88, "optB88-vdW": -3.49, "spread": "1.06 eV (23%)"}, "vibrations": "calculated", "log10_prefactor_per_second_at_250_C": 13.1, "notes_on_the_results": {"doubts": ["An approximate top stands in for its transition state, so its rate is rough."]}}, "log10_rate_of_the_fastest_reaction_per_site_per_second": {"r²SCAN+rVV10": [4.2, 4.2, 4.1], "rev-vdW-DF2": [4.2, 4.2, 4.1], "optB88-vdW": [4.2, 4.2, 4.1], "spread": [0.0, 0.0, 0.0]}, "other_reactions": [{"equation": "Ru(tmm)(CO)₃ → Ru(tmm)(CO)₂* + CO*", "doubts": ["Some of these results are doubtful; see the notes after them."], "r²SCAN+rVV10": {"top_eV": -3.94, "reaction_energy_eV": -4.26}, "notes_on_the_results": {"doubts": ["At 250 °C its product mostly falls back.", "Its top has no imaginary vibration among the atoms that were moved, so it's very flat, or needs more of the face to move.", "Its reaction energy is that of a lower form of the product, to which no way was calculated."]}}], "notes_on_the_results": {"doubts": ["The bound molecule has a bond far longer than in the gas (Ru–C, by 61%), so it's only loosely called whole. Its binding, and the barriers that count from it, are those of a molecule that has already opened or partly come apart."]}}, "chlorinated Si₃N₄": {"cell": "1.50 nm², 141 atoms before the gas, 1×1 k-points and 540 eV", "whole_molecule": {"held_by": "no bond or hydrogen bond, going by distances", "shortest_distances_Å": {"its H to the face's Cl": 2.88}, "bader_charge_of_the_bound_molecule_e": -0.01, "binding_energy_eV": {"r²SCAN+rVV10": -0.37, "rev-vdW-DF2": -0.32, "optB88-vdW": -0.48, "HSE06-D3(BJ)": -0.43, "ωB97M-V": -0.41, "spread": "0.16 eV (43%)"}, "vibrations": "calculated", "desorption": {"log10_rate_constant_per_second": {"r²SCAN+rVV10": ["at once", "at once", "at once"], "rev-vdW-DF2": ["at once", "at once", "at once"], "optB88-vdW": [12.4, "at once", "at once"], "HSE06-D3(BJ)": ["at once", "at once", "at once"], "ωB97M-V": ["at once", "at once", "at once"]}}}, "fastest_reaction_by_r²SCAN+rVV10_at_250_C": {"equation": "Ru(tmm)(CO)₃ → Ru(tmm)(CO)₂* + CO", "sort": "loss of its CO to the gas", "lengths_at_its_top_Å": {"Ru–C, parting": 3.0, "Ru–Cl, forming": 3.15}, "barrier_eV": {"r²SCAN+rVV10": 1.87, "rev-vdW-DF2": 1.84, "optB88-vdW": 1.74, "HSE06-D3(BJ)": 1.83, "ωB97M-V": 1.66, "spread": "0.21 eV (11%)"}, "top_eV": {"r²SCAN+rVV10": 1.49, "rev-vdW-DF2": 1.52, "optB88-vdW": 1.26, "HSE06-D3(BJ)": 1.4, "ωB97M-V": 1.25, "spread": "0.27 eV (18%)"}, "reaction_energy_with_the_by_product_in_the_gas_eV": {"r²SCAN+rVV10": 1.34, "rev-vdW-DF2": 1.36, "optB88-vdW": 1.15, "HSE06-D3(BJ)": 1.2, "ωB97M-V": 1.02, "spread": "0.34 eV (25%)"}, "desorption_barrier_of_the_by_product_eV": {"r²SCAN+rVV10": 0.11, "rev-vdW-DF2": 0.07, "optB88-vdW": 0.14, "HSE06-D3(BJ)": 0.1, "ωB97M-V": 0.11, "spread": "0.07 eV (64%)"}, "vibrations": "calculated", "log10_prefactor_per_second_at_250_C": 13.7}, "log10_rate_of_the_fastest_reaction_per_site_per_second": {"r²SCAN+rVV10": [-17.7, -14.1, -11.7], "rev-vdW-DF2": [-18.0, -14.4, -12.0], "optB88-vdW": [-14.9, -11.9, -9.8], "HSE06-D3(BJ)": [-16.5, -13.2, -11.0], "ωB97M-V": [-14.7, -11.8, -9.7], "spread": [3.3, 2.6, 2.3]}}}, "inhibitor_on_the_clean_surfaces": {"Ru(0001)": {"cell": "1.01 nm², 64 atoms before the gas, 3×3 k-points and 510 eV", "whole_molecule": {"held_by": "3 bonds between its C and the face's Ru and 1 bond between its N and the face's Ru", "shortest_distances_Å": {"its C to the face's Ru": 2.15, "its N to the face's Ru": 2.21}, "its_most_stretched_bond": "C–C, by 4%", "bader_charge_of_the_bound_molecule_e": -0.29, "binding_energy_eV": {"r²SCAN+rVV10": -3.48, "rev-vdW-DF2": -3.03, "optB88-vdW": -2.75, "spread": "0.73 eV (21%)"}, "vibrations": "calculated", "desorption": {"log10_prefactor_per_second_at_250_C": 19.0, "log10_rate_constant_per_second": {"r²SCAN+rVV10": [-22.2, -14.3, -8.9], "rev-vdW-DF2": [-16.8, -10.0, -5.3], "optB88-vdW": [-13.5, -7.2, -3.0], "spread": [8.7, 7.1, 5.9]}}}, "fastest_reaction_by_r²SCAN+rVV10_at_250_C": {"equation": "aniline → NHPh* + H*, by N–H scission", "doubts": ["Some of these results are doubtful; see the notes after them."], "sort": "scission of its N–H bond", "lengths_at_its_top_Å": {"N–H, parting": 1.45}, "bader_charge_of_the_gas's_atoms_at_its_end_e": -1.01, "barrier_eV": {"r²SCAN+rVV10": 0.95, "rev-vdW-DF2": 0.91, "optB88-vdW": 0.94, "spread": "0.04 eV (4%)"}, "top_eV": {"r²SCAN+rVV10": -2.53, "rev-vdW-DF2": -2.12, "optB88-vdW": -1.8, "spread": "0.73 eV (29%)"}, "reaction_energy_eV": {"r²SCAN+rVV10": -3.47, "rev-vdW-DF2": -3.03, "optB88-vdW": -2.73, "spread": "0.74 eV (21%)"}, "vibrations": "calculated and estimated", "log10_prefactor_per_second_at_250_C": 13.3, "notes_on_the_results": {"doubts": ["By r²SCAN+rVV10 at 250 °C its H could return within a second, so its rate holds only if that H is carried off.", "Its reaction energy is that of a lower form of the product, to which no way was calculated."]}}, "log10_rate_of_the_fastest_reaction_per_site_per_second": {"r²SCAN+rVV10": [4.1, 5.3, 5.3], "rev-vdW-DF2": [4.6, 5.3, 5.3], "optB88-vdW": [4.2, 5.3, 5.3], "spread": [0.5, 0.0, 0.0]}, "other_reactions": [{"equation": "aniline → C₆H₆N* + H*, by C–H scission", "r²SCAN+rVV10": {"top_eV": -2.55, "reaction_energy_eV": -3.14}}]}, "chlorinated Si₃N₄": {"cell": "1.50 nm², 141 atoms before the gas, 1×1 k-points and 510 eV", "whole_molecule": {"held_by": "no bond or hydrogen bond, going by distances", "shortest_distances_Å": {"its N to the face's Cl": 3.28}, "bader_charge_of_the_bound_molecule_e": 0.02, "binding_energy_eV": {"r²SCAN+rVV10": -0.41, "rev-vdW-DF2": -0.36, "optB88-vdW": -0.51, "HSE06-D3(BJ)": -0.46, "ωB97M-V": -0.46, "spread": "0.15 eV (37%)"}, "vibrations": "calculated", "desorption": {"log10_rate_constant_per_second": {"r²SCAN+rVV10": [12.8, "at once", "at once"], "rev-vdW-DF2": ["at once", "at once", "at once"], "optB88-vdW": [11.6, 12.6, "at once"], "HSE06-D3(BJ)": [12.2, 13.0, "at once"], "ωB97M-V": [12.2, 13.0, "at once"]}}}, "fastest_reaction_by_r²SCAN+rVV10_at_250_C": {"equation": "Cl* + aniline → NHPh* + HCl", "sort": "condensation of its N–H with the face's Cl", "lengths_at_its_top_Å": {"Cl–Si, parting": 2.61, "H–N, parting": 1.02, "H–Cl, forming": 2.11, "N–Si, forming": 2.13}, "barrier_eV": {"r²SCAN+rVV10": 1.76, "rev-vdW-DF2": 1.65, "optB88-vdW": 1.69, "HSE06-D3(BJ)": 1.78, "ωB97M-V": 1.75, "spread": "0.13 eV (7%)"}, "top_eV": {"r²SCAN+rVV10": 1.34, "rev-vdW-DF2": 1.29, "optB88-vdW": 1.18, "HSE06-D3(BJ)": 1.31, "ωB97M-V": 1.29, "spread": "0.16 eV (12%)"}, "reaction_energy_with_the_by_product_in_the_gas_eV": {"r²SCAN+rVV10": 0.39, "rev-vdW-DF2": 0.38, "optB88-vdW": 0.29, "HSE06-D3(BJ)": 0.3, "ωB97M-V": 0.28, "spread": "0.11 eV (28%)"}, "the_same_with_the_product_settled_to_a_lower_form_which_the_rates_do_not_use_eV": {"r²SCAN+rVV10": 0.27, "rev-vdW-DF2": 0.3, "optB88-vdW": 0.18, "HSE06-D3(BJ)": 0.21, "ωB97M-V": 0.15, "spread": "0.15 eV (56%)"}, "desorption_barrier_of_the_by_product_eV": {"r²SCAN+rVV10": 0.31, "rev-vdW-DF2": 0.28, "optB88-vdW": 0.34, "HSE06-D3(BJ)": 0.32, "ωB97M-V": 0.3, "spread": "0.06 eV (19%)"}, "vibrations": "calculated", "log10_prefactor_per_second_at_250_C": 10.6}, "log10_rate_of_the_fastest_reaction_per_site_per_second": {"r²SCAN+rVV10": [-17.9, -14.6, -12.3], "rev-vdW-DF2": [-17.2, -14.1, -11.9], "optB88-vdW": [-15.9, -13.0, -11.0], "HSE06-D3(BJ)": [-17.5, -14.3, -12.1], "ωB97M-V": [-17.2, -14.1, -11.9], "spread": [2.0, 1.6, 1.3]}, "other_reactions": [{"equation": "aniline → NHPh* + H*, by N–H scission, opening one of the face's Si–N bonds", "doubts": ["Some of these results are doubtful; see the notes after them."], "r²SCAN+rVV10": {"top_eV": 2.35, "reaction_energy_eV": 0.95}, "notes_on_the_results": {"doubts": ["A stretch of its way has no located saddle, and a higher one may lie there."]}}]}}, "inhibitor_layers": {"Ru(0001)": {"form": "a layer of C₆H₆N from aniline, held by N–Ru and C–Ru bonds (aniline → C₆H₆N* + ½ H₂)", "molecules_in_the_cell": 3, "molecules_per_nm2": 1.9, "height_Å": 2.6, "bonds_to_the_face": {"N–Ru": {"for_each_molecule": 1.0, "mean_Å": 2.14}, "C–Ru": {"for_each_molecule": 4.7, "mean_Å": 2.28}}, "share_of_the_face_hidden_from_above": 0.74, "widest_opening_from_above_Å": 3.6, "widest_opening_with_one_missing_Å": 6.8, "energy_of_adding_the_first_eV": {"r²SCAN+rVV10": -2.85, "rev-vdW-DF2": -2.47, "optB88-vdW": -2.26, "spread": "0.59 eV (21%)"}, "loss_by_H₂": {"equation": "C₆H₆N* + H₂ → aniline + H*", "doubts": ["Some of these results are doubtful; see the notes after them."], "top_eV": {"rev-vdW-DF2": -0.07, "optB88-vdW": 0.04}, "note": "In r²SCAN+rVV10 its top is crossed far faster than this, and the rate is set by the escape of what leaves.", "reaction_energy_with_the_by_product_adsorbed_eV": {"rev-vdW-DF2": -0.86, "optB88-vdW": -0.77}, "reaction_energy_with_the_by_product_in_the_gas_eV": {"r²SCAN+rVV10": 1.84, "rev-vdW-DF2": 1.58, "optB88-vdW": 1.45, "spread": "0.39 eV (21%)"}, "vibrations": "calculated", "log10_rate_per_molecule_per_second": {"r²SCAN+rVV10": [-14.5, -9.3, -6.3], "rev-vdW-DF2": [-10.7, -6.8, -4.2], "optB88-vdW": [-9.2, -5.6, -3.2], "spread": [5.3, 3.7, 3.1]}, "notes_on_the_results": {"doubts": ["The layer is crowded, in that its weakest molecule gains 0.5 eV less than a lone one in r²SCAN+rVV10. Any one molecule's loss can relieve that, so a fast loss may only thin the layer."]}}}, "chlorinated Si₃N₄": {"no_layer": "No layer was built, since by r²SCAN+rVV10 the whole molecule leaves within a second even at 100 °C, and no reaction that was found would leave a lasting product within an hour at 1 kPa and up to 400 °C."}}, "precursor_on_a_full_layer": {"Ru(0001)": {"cell": "1.57 nm², with 139 atoms in the slab and its layer, 2×2 k-points and a cutoff of 540 eV", "not_searched": ["No further reaction was searched, since in the learned potential the precursor reacts freely with the face itself."], "whole_molecule": {"held_by": "bonding of its C to the face's Ru, bonding of its Ru to the face's Ru, bonding of its O to the face's Ru and hydrogen bonding of its O to an inhibitor's H", "shortest_distances_Å": {"its C to the face's Ru": 1.94}, "height_of_its_Ru_above_the_undisturbed_layer's_highest_heavy_atom_Å": 0.1, "bader_charge_of_the_bound_molecule_e": -1.5, "binding_energy_eV": {"r²SCAN+rVV10": -3.82, "rev-vdW-DF2": -3.33, "optB88-vdW": -3.19, "spread": "0.63 eV (16%)"}, "vibrations": "estimated", "desorption": {"log10_prefactor_per_second_at_250_C": 20.4, "log10_rate_constant_per_second": {"r²SCAN+rVV10": [-24.7, -16.1, -10.2], "rev-vdW-DF2": [-18.9, -11.3, -6.3], "optB88-vdW": [-17.1, -9.9, -5.1], "spread": [7.6, 6.2, 5.1]}}}, "fastest_reaction_by_r²SCAN+rVV10_at_250_C": {"equation": "Ru(tmm)(CO)₃ → Ru(tmm)(CO)₂* + CO*", "doubts": ["Some of these results are doubtful; see the notes after them."], "sort": "scission of its Ru–CO bond", "lengths_at_its_top_Å": {"Ru–C, parting": 2.75}, "barrier_eV": {"r²SCAN+rVV10": 0.11, "rev-vdW-DF2": 0.12, "optB88-vdW": 0.13, "spread": "0.02 eV (18%)"}, "top_eV": {"r²SCAN+rVV10": -3.72, "rev-vdW-DF2": -3.21, "optB88-vdW": -3.06, "spread": "0.66 eV (18%)"}, "reaction_energy_eV": {"r²SCAN+rVV10": -4.05, "rev-vdW-DF2": -3.57, "optB88-vdW": -3.37, "spread": "0.68 eV (17%)"}, "vibrations": "estimated", "log10_prefactor_per_second_at_250_C": 12.9, "notes_on_the_results": {"doubts": ["By r²SCAN+rVV10 at 250 °C its product mostly falls back, so its rate rests on the assumed further step, and would be higher if that is quicker."]}}, "log10_rate_of_the_fastest_reaction_per_site_per_second": {"r²SCAN+rVV10": [2.9, 2.4, 2.0], "rev-vdW-DF2": [2.9, 2.4, 2.1], "optB88-vdW": [2.3, 1.9, 1.6], "spread": [0.6, 0.5, 0.5]}}}, "precursor_on_a_layer_with_one_molecule_missing": {"Ru(0001)": {"cell": "1.57 nm², with 126 atoms in the slab and its layer, 2×2 k-points and a cutoff of 540 eV", "not_searched": ["No further reaction was searched, since in the learned potential the precursor reacts freely with the face itself."], "whole_molecule": {"held_by": "bonding of its C to the face's Ru, bonding of its Ru to the face's Ru and bonding of its O to the face's Ru", "shortest_distances_Å": {"its C to the face's Ru": 1.94}, "height_of_its_Ru_above_the_undisturbed_layer's_highest_heavy_atom_Å": 0.1, "bader_charge_of_the_bound_molecule_e": -1.24, "binding_energy_eV": {"r²SCAN+rVV10": -4.12, "rev-vdW-DF2": -3.48, "optB88-vdW": -3.31, "spread": "0.81 eV (20%)"}, "vibrations": "estimated", "desorption": {"log10_prefactor_per_second_at_250_C": 18.9, "log10_rate_constant_per_second": {"r²SCAN+rVV10": [-30.0, -20.6, -14.3], "rev-vdW-DF2": [-22.3, -14.4, -9.1], "optB88-vdW": [-20.3, -12.8, -7.7], "spread": [9.7, 7.8, 6.6]}}}, "fastest_reaction_by_r²SCAN+rVV10_at_250_C": {"equation": "Ru(tmm)(CO)₃ → Ru(tmm)(CO)₂* + CO*", "doubts": ["Some of these results are doubtful; see the notes after them."], "sort": "scission of its Ru–CO bond", "lengths_at_its_top_Å": {"Ru–C, parting": 2.36}, "barrier_eV": {"r²SCAN+rVV10": 0.18, "rev-vdW-DF2": 0.15, "optB88-vdW": 0.12, "spread": "0.06 eV (33%)"}, "top_eV": {"r²SCAN+rVV10": -3.94, "rev-vdW-DF2": -3.33, "optB88-vdW": -3.19, "spread": "0.75 eV (19%)"}, "reaction_energy_eV": {"r²SCAN+rVV10": -4.14, "rev-vdW-DF2": -3.57, "optB88-vdW": -3.38, "spread": "0.76 eV (18%)"}, "vibrations": "estimated", "log10_prefactor_per_second_at_250_C": 12.9, "notes_on_the_results": {"doubts": ["By r²SCAN+rVV10 at 250 °C its product mostly falls back, so its rate rests on the assumed further step, and would be higher if that is quicker, as when its parts move apart on the metal or one of them desorbs."]}}, "log10_rate_of_the_fastest_reaction_per_site_per_second": {"r²SCAN+rVV10": [0.5, 0.4, 0.4], "rev-vdW-DF2": [1.3, 1.1, 1.0], "optB88-vdW": [1.1, 0.9, 0.8], "spread": [0.8, 0.7, 0.6]}}}, "comparison": {"about": "These are calculated steps on ideal slabs, and no forecast of whether or where a film grows, even where the methods agree. A rule that we built on such steps called 22 of 50 published cases of selective deposition rightly (44%), where always saying “no selectivity” gets 25. What follows comes from the same states as the rates above. The precursor's uptake is how often an empty site gains it for at least a second. Where the bound molecule stays that long, every collision is assumed to count, less any that a calculated saddle before that state turns back. Otherwise it's the collisions times the chance of its likeliest reaction that leaves its central atom there. It has a range where a product can fall back or carry that atom off, or where the whole molecule, if it ignored its neighbours, would fill most sites but leaves within a second, as the further step that uses that state up takes a second or no time. Where r²SCAN+rVV10 has a by-product leave within that second, its calculated exit is the further step, and gives no range. By our own criterion the inhibitor stays where a lone molecule takes the layer's form within 100 s at 100 Pa, and then can't return to the gas within a second. A form that loses an H to a metal, or an acidic one to a bare metallic nitride's N or a metal's adsorbed O (whose hop to the metal is assumed), stays instead unless it's over 0.2 eV uphill in free energy, with that H adsorbed or gone as H₂ at 0.1 Pa, and always where we lack the H's energy. The layer is then taken to be complete, unless heat removes one of its molecules, or takes one over the top of a scission on a metal (other than a β hydrogen's), within a second, which may only thin it, and the precursor then has no rate. Nor has it where a form that wouldn't last crosses such a top, or loses one of two fragments other than H, sooner than it returns to the gas. Otherwise, where no form stays the surface is taken to be clean, though a few molecules may still break there, and where only another form does, whose layer wasn't calculated, the precursor has no rate. A layer is full by our own cut-off on what a further molecule gains, and a missing molecule's site is as it was before the inhibitor came. Further bonds, cross-links and reactions of a molecule's leftover ligands are left out, and only a few sorts of loss were searched. A form that has given off a by-product is assumed not to return, though on a hydroxylated oxide it might, by taking a neighbouring OH's proton.", "the_inhibitor's_fate": {"Ru(0001)": {"note": "These leave out its decomposition, which has no calculated rate.", "r²SCAN+rVV10": ["stays unless it decomposes", "stays unless it decomposes", "stays unless it decomposes"], "rev-vdW-DF2": ["stays unless it decomposes", "stays unless it decomposes", "stays unless it decomposes"], "optB88-vdW": ["stays unless it decomposes", "stays unless it decomposes", "stays unless it decomposes"]}, "chlorinated Si₃N₄": {"r²SCAN+rVV10": ["reacts too slowly to stay", "reacts too slowly to stay", "reacts too slowly to stay"], "rev-vdW-DF2": ["reacts too slowly to stay", "reacts too slowly to stay", "reacts too slowly to stay"], "optB88-vdW": ["reacts too slowly to stay", "reacts too slowly to stay", "reacts too slowly to stay"], "HSE06-D3(BJ)": ["reacts too slowly to stay", "reacts too slowly to stay", "reacts too slowly to stay"], "ωB97M-V": ["reacts too slowly to stay", "reacts too slowly to stay", "reacts too slowly to stay"]}}, "log10_of_the_precursor's_uptake_on_Ru(0001)_over_that_on_chlorinated Si₃N₄": {"without the inhibitor": {"r²SCAN+rVV10": [21.9, 18.3, 15.9], "rev-vdW-DF2": [22.2, 18.6, 16.1], "optB88-vdW": [19.1, 16.1, 14.0], "spread": [3.1, 2.5, 2.1]}}, "at_250_C": {"the inhibitor": "By r²SCAN+rVV10, on Ru(0001) the inhibitor stays unless it decomposes, and on chlorinated Si₃N₄ it reacts too slowly to stay. On Ru(0001) one more molecule would still lower the free energy, by about 0.2 eV, so a real layer may be denser, and may block better. On Ru(0001) no rate is given for the layer's loss by heat. The film's own surface is like Ru(0001), so in this model further doses of the inhibitor would fare on the film as they do there.", "without the inhibitor": "By r²SCAN+rVV10, on Ru(0001) the precursor binds by 4.2 eV and stays, and is assumed to be taken up at every collision, which is an upper limit, as any barrier on its way in is left out. On Ru(0001) its bound state already has a bond far longer than in the gas, and so is partly reacted. On chlorinated Si₃N₄ the precursor is taken up by reacting (Ru(tmm)(CO)₃ → Ru(tmm)(CO)₂* + CO), at under 10^-10 s⁻¹. Its calculated uptake is at least tenfold faster on Ru(0001) by all 3 methods."}}, "run_times": {"about": "Measured hours of all the calculations that this pair draws on, most of which other records share. A card is a GPU.", "programs": ["dft", "dft", "PET-MAD-S 1.6.0", "dft-python", "simple-dftd3 1.7"], "r²SCAN+rVV10": {"core_hours": 1197.19}, "rev-vdW-DF2": {"core_hours": 141.63}, "optB88-vdW": {"core_hours": 148.76}, "HSE06-D3(BJ)": {"core_hours": 37.59}, "ωB97M-V": {"core_hours": 95.03, "card_hours": 0.01}, "searches, and other runs": {"core_hours": 496.47, "card_hours": 0.24}}}